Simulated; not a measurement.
{"formula": "Ti3MoSn2", "space_group": "Cmmm", "property": "altermagnetism and spin splitting", "method": {"name": "r²SCAN", "program": "dft", "known_error": "Its classing of a given order agreed with a second analysis for all 137 antiferromagnets in our tests, so it is as sure as the calculated order and structure."}, "notes": ["The values leave out spin–orbit coupling."], "caution": "The crystal's structure or ground state is in some doubt; see the notes after the results.", "structure": {"cell": {"a": 4.382, "b": 13.074, "c": 3.718}, "sites": [["Ti", "2a", 0, 0, 0], ["Ti", "4i", 0, 0.3338, 0], ["Mo", "2c", 0.5, 0, 0.5], ["Sn", "4j", 0, 0.1571, 0.5]], "relaxed_in": "r²SCAN", "starting_structure": "a calculated one from the Alexandria database"}, "values": {"is_altermagnet": false, "largest_spin_moment_within_a_sphere_μB": 0.35}, "ground_state": {"method": "r²SCAN", "program": "dft", "energy_above_hull_meV_per_atom": 62, "magnetic_order": "antiferromagnetic"}, "notes_on_the_results": {"notes": ["In the calculated order, spins are parallel out to 3.72 Å, and opposed in all of the Ti2–Ti2 pairs at 4.35 Å and in none at 4.38 Å. An element's sites are numbered as they come in the structure. The real crystal's pattern can be another.", "It isn't an altermagnet, since a translation takes one spin's atoms to the other's, which makes the two spins' bands the same at every k-point. None of the orders that were searched is one.", "The remaining notes are on the crystal's structure and ground state.", "DFT often gives a metal weak moments that the real one lacks, so this one's may not be real."]}}